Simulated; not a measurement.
{"formula": "Sc4SiSb", "space_group": "P2_1/m", "property": "magnetic ground state among collinear orders", "method": {"name": "r²SCAN", "program": "dft", "known_error": "On metals with no moment on V to Ni or in an f shell in our tests, it told rightly whether a magnet has a net moment or is an antiferromagnet in 4 of 7, gave moments to 7 of 18 that have no magnetic order, and made weak magnets' moments several times too large. Its competing phases and elements may have used any of our builds. Put on one zero, their energies agreed within 0.13 meV per atom in nine of ten, but about one magnetic run in fifty ended in another state."}, "notes": ["The moments are spins alone, and a site's is that within a sphere whose radius is about 0.4 of its atom's shortest bond.", "A label such as Sc1 counts that element's sites, in the structure's order.", "The values with spin–orbit coupling rest on a further run, with no atom moved and the spins started along c. All the others leave it out.", "r²SCAN can give a metal moments that are too large, or that the real one lacks, and can choose the wrong order."], "caution": "Some of these results are doubtful; see the notes after them.", "structure": {"cell": {"a": 5.481, "b": 6.057, "c": 7.921, "beta": 97.63}, "sites": [["Sc", "2e", 0.1482, 0.25, 0.0462], ["Sc", "2e", 0.8283, 0.25, 0.6528], ["Sc", "4f", 0.3398, 0.5058, 0.7387], ["Si", "2e", 0.6537, 0.25, 0.963], ["Sb", "2e", 0.232, 0.25, 0.4144]], "relaxed_in": "r²SCAN", "starting_structure": "a calculated one from the Alexandria database"}, "values": {"magnetic_order": "antiferromagnetic", "kind_of_order_is_decided_in_this_method": false, "net_moment_μB_per_formula_unit": 0.0, "site_moments_μB": {"Sc1": [0.07, -0.07], "Sc2": [0.39, -0.39], "Sc3": [0.28, -0.28], "Sb": [0.05, -0.05]}, "with_spin_orbit": {"sizes_of_spin_moments_μB": {"Sc": {"from": 0.07, "to": 0.39}}}, "without_it_on_the_same_k_points": {"sizes_of_spin_moments_μB": {"Sc": {"from": 0.07, "to": 0.39}}}, "list_of_orders": [{"order": "the ground state's order (spins opposed in none of the Sc2–Sc3 pairs at 3.19 Å, none at 3.26 Å and all of the Sc3–Sc3 pairs at 4.26 Å)", "energy_meV_per_magnetic_atom": -2.3}, {"order": "parallel spins", "energy_meV_per_magnetic_atom": 0}, {"order": "spins opposed in none of the Sc2–Sc3 pairs at 3.19 Å, all at 3.26 Å and none of the Sc3–Sc3 pairs at 4.26 Å", "energy_meV_per_magnetic_atom": 12.2}]}, "ground_state": {"method": "r²SCAN", "program": "dft", "energy_above_hull_meV_per_atom": 90}, "notes_on_the_results": {"notes": ["By their coarse meshes of k-points, the list's energies can be several meV off.", "The magnetic order is undecided, since the lowest states are too close to rank with confidence. One of them has a net moment of 2.3 μB per formula unit, and the values are for another. Spins are parallel out to 3.45 Å, and opposed in all of the Sc3–Sc3 pairs at 4.28 Å and in none at 4.38 Å.", "This is the lowest state found from 34 collinear starts. The list's distances and energies, per magnetic atom, are from rougher runs with fewer k-points, on the structure relaxed from parallel spins. With the two compared states relaxed and with the full k-points, this state lies 2.5 meV per magnetic atom below parallel spins. The list leaves out further states, from +12.4 up. The atoms that count as magnetic here are 3/4 of the Sc."]}}